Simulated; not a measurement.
{"reaction": "Ga(SiMe3)Cl2 → GaCl2 + SiMe3", "what": "Loss of SiMe3 from dichloro(trimethylsilyl)gallium as a radical, in the gas", "ligands": {"SiMe3": "trimethylsilyl"}, "about": "Each species is calculated as one uncharged molecule in vacuum, in its lowest form found, whatever its form in a real solid, liquid or vapour. Molecules are chosen to fill series, and some have never been made.", "series": ["Loss of SiMe3 from M(SiMe3)Cl2 as a radical, in the gas", "Loss of X from GaCl2X as a radical, in the gas", "Loss of SiMe3 from Ga(SiMe3)Z2 as a radical, in the gas"], "method": {"program": "The DFT code, in Gaussian basis sets, with all electrons and scalar relativity (X2C).", "structures": "Shapes, conformers and spins were searched with the learned potential OrbMol-v2. The lowest few of each spin were then relaxed in PBE0-D3(BJ), which also gave the harmonic vibrations. That used x2c-TZVPPall on C and H, and the energies' basis on other atoms.", "energies": "Single points on those structures, each with a search for lower electronic states, in x2c-TZVPPall (quadruple zeta from K on) with added diffuse functions, and with no counterpoise correction. Open shells are unrestricted, and so is a singlet where that lowers it. Each species has the spin that is lowest in ωB97M-V, which is the main method. ωB97M(2) is a double hybrid.", "CCSD(T)": "On restricted Hartree–Fock orbitals, in x2c-TZVPPall, plus MP2's change on going to x2c-QZVPPall with added diffuse functions. Hf to Hg instead have cc-pwCVTZ-PP and cc-pwCVQZ-PP, with core potentials. The valence is correlated, with any shells just under it, and the rest is frozen. It isn't extrapolated to a complete basis.", "thermal_terms": "An ideal gas at 1 bar, of rigid rotors with PBE0-D3(BJ)'s unscaled harmonic vibrations. The entropy of modes under about 100 cm⁻¹ is damped by Grimme's formula. Only one conformer counts, so entropies and free energies of floppy molecules are rough. All the methods share these terms, and the spin–orbit shift.", "charges_and_bond_orders": "Intrinsic charges and spin populations come from the DFT code's own form of intrinsic atomic orbitals, and bond orders are Wiberg–Mayer indices in similar orbitals.", "spin_orbit_coupling": "Only degenerate radicals' first-order lowering is counted, from their PBE0 orbitals, or for a free atom from the DFT code's built-in PBE atom."}, "check_against_measurements": "This reaction counts as unchecked, as the check had too few cases like it. On 36 measured main-group bond enthalpies (nearly all to H, halogens or alkyls, and none of them to Ga or In), ωB97M-V is off by a mean of 10 kJ/mol (3.1%), and passes the marks that were set beforehand.", "check_of_the_search": "Of 139 random reactions that were searched again, with 2.5 times the effort and other random starts, 0 of 263 species and 2 of 32 saddles came out over 4 kJ/mol lower. The largest fall in a barrier was 41 kJ/mol (13%). The reaction enthalpies moved by a mean of 0.1 kJ/mol (0.04%). That leaves out 1 whose repeat hadn't ended.", "products_less_reactants": {"enthalpy_at_298_K_kJ_per_mol": {"ωB97M-V": 308.0, "PBE0-D3(BJ)": 294.4, "r²SCAN-D4": 285.3, "ωB97M(2)": 309.0, "CCSD(T)": 310.0}, "agreement": "The 5 values agree on its sign. They span 25 kJ/mol, or 8% of ωB97M-V's.", "its_parts_kJ_per_mol": {"ωB97M-V electronic energy": 315.5, "spin–orbit shift": 0.0, "PBE0-D3(BJ) zero-point energy": -6.6, "heating to 298 K": -0.9}, "PBE0-D3(BJ)_entropy_at_298_K_J_per_mol_K": 158, "ωB97M-V_Gibbs_energy_at_1_bar_kJ_per_mol": {"298 K": 261, "500 K": 227, "700 K": 193}, "D3(BJ)_dispersion's_part_of_PBE0's_value_kJ_per_mol": 11.7}, "the_broken_bond_in_PBE0-D3(BJ)": {"ligand": "SiMe3", "distances_Å": {"Ga–Si": 2.4}, "bond_order": 0.86, "relaxed_force_constant_N_per_m": 135, "ligand's_intrinsic_charge_e": 0.12, "ligand's_Bader_charge_e": 0.28, "electronic_energy_to_part_the_unrelaxed_fragments_kJ_per_mol": 304, "their_relaxation_afterwards_kJ_per_mol": {"the rest": -2, "the ligand": -1}}, "ceilings_on_the_rate": {"method": "A rough ceiling, as no path was searched: the equilibrium constant, times the rate at which the two products would rejoin if every collision of hard spheres 5 Å across did so, and at most kT/h. A barrier to rejoining, a change of spin or the need to line up makes the real rate lower, perhaps by powers of ten. It's the forward rate alone, in the high-pressure limit, so a small molecule at a reactor's pressure can be far slower, and a surface far faster. The rates aren't checked against measurements, and an error of 10 kJ/mol changes one 8-fold at 300 °C. The methods share their entropies, whose error can be tenfold too, and isn't in the spread.", "200 °C": {"log10_of_the_rate_per_s": {"ωB97M-V": -15.8, "PBE0-D3(BJ)": -14.3, "r²SCAN-D4": -13.3, "ωB97M(2)": -15.9, "CCSD(T)": -16.0}, "spread_across_methods_in_powers_of_ten": 2.7, "in_ωB97M-V": {"set_by": "the products' parting", "ΔH_kJ_per_mol": 306, "log10_of_the_prefactor_of_exp(−ΔH/RT)_per_s": 18.0}}, "300 °C": {"log10_of_the_rate_per_s": {"ωB97M-V": -9.8, "PBE0-D3(BJ)": -8.6, "r²SCAN-D4": -7.8, "ωB97M(2)": -9.9, "CCSD(T)": -10.0}, "spread_across_methods_in_powers_of_ten": 2.3, "in_ωB97M-V": {"set_by": "the products' parting", "ΔH_kJ_per_mol": 304, "log10_of_the_prefactor_of_exp(−ΔH/RT)_per_s": 17.9}}, "400 °C": {"log10_of_the_rate_per_s": {"ωB97M-V": -5.6, "PBE0-D3(BJ)": -4.6, "r²SCAN-D4": -3.9, "ωB97M(2)": -5.7, "CCSD(T)": -5.8}, "spread_across_methods_in_powers_of_ten": 1.9, "in_ωB97M-V": {"set_by": "the products' parting", "ΔH_kJ_per_mol": 303, "log10_of_the_prefactor_of_exp(−ΔH/RT)_per_s": 17.8}}}, "species": [{"species": "Ga(SiMe3)Cl2", "name": "dichloro(trimethylsilyl)gallium", "formula": "C3H9Cl2GaSi", "spin": "singlet", "starts_relaxed": {"by the learned potential": 24, "by DFT, until clearly higher": 1}, "in_PBE0-D3(BJ)": {"bonds_to_the_centre": [{"ligand": "SiMe3", "count": 1, "distances_Å": {"Ga–Si": 2.4}, "bond_order": 0.86, "relaxed_force_constant_N_per_m": 135, "ligand's_intrinsic_charge_e": 0.12}, {"ligand": "Cl", "count": 2, "distances_Å": {"Ga–Cl": 2.151}, "bond_order": 0.97, "relaxed_force_constant_N_per_m": 213, "ligand's_intrinsic_charge_e": -0.33}], "angles_degrees": {"Cl–Ga–Cl": [111], "Cl–Ga–Si": [124, 125]}, "centre's_charge_e": {"intrinsic": 0.55, "Bader": 0.94}, "dipole_moment_D": 4.71, "highest_filled_level_eV": -7.7, "orbital_gap_eV": 6.03, "zero_point_energy_kJ_per_mol": 299.4, "entropy_at_298_K_J_per_mol_K": 481, "strongest_harmonic_infrared_bands_[cm⁻¹,km/mol]": [[308, 32], [408, 143], [754, 20], [865, 308], [1275, 58]], "atoms_Å": "Ga 0.000 0.000 0.000; C 1.803 -2.344 -1.793; Si 1.063 -0.645 -2.053; C 2.370 0.628 -2.462; C -0.268 -0.693 -3.371; H 1.040 -3.061 -1.485; H 2.581 -2.329 -1.028; H 2.252 -2.703 -2.724; H 3.153 0.654 -1.702; H 1.939 1.627 -2.535; H 2.839 0.388 -3.421; H 0.173 -1.004 -4.322; H -1.055 -1.405 -3.117; H -0.726 0.286 -3.517; Cl -0.042 2.001 0.789; Cl -1.065 -1.372 1.271"}}, {"species": "GaCl2", "name": "gallium dichloride", "formula": "Cl2Ga", "spin": "doublet", "⟨S²⟩_in_ωB97M-V": 0.754, "starts_relaxed": {"by the learned potential": 8, "by DFT, until clearly higher": 3}, "in_PBE0-D3(BJ)": {"bonds_to_the_centre": [{"ligand": "Cl", "count": 2, "distances_Å": {"Ga–Cl": 2.154}, "bond_order": 1.04, "relaxed_force_constant_N_per_m": 208, "ligand's_intrinsic_charge_e": -0.29}], "angles_degrees": {"Cl–Ga–Cl": [119]}, "centre's_charge_e": {"intrinsic": 0.58, "Bader": 1.1}, "centre's_intrinsic_spin_population": 0.69, "dipole_moment_D": 1.74, "highest_filled_level_eV": -7.15, "orbital_gap_eV": 2.98, "zero_point_energy_kJ_per_mol": 5.3, "entropy_at_298_K_J_per_mol_K": 302, "strongest_harmonic_infrared_bands_[cm⁻¹,km/mol]": [[113, 4], [363, 22], [412, 102]], "atoms_Å": "Ga 0.000 0.000 0.000; Cl -2.016 -0.518 0.554; Cl 1.107 -1.304 -1.309"}}, {"species": "SiMe3", "name": "trimethylsilyl radical", "formula": "C3H9Si", "smiles": "C[Si](C)C", "spin": "doublet", "⟨S²⟩_in_ωB97M-V": 0.751}], "run_times": ["search over shapes, conformers and spins, with the learned potential OrbMol-v2, 3 runs (3 to 16 atoms): 12 to 46 s each on 4 vCPUs (AMD EPYC).", "PBE0-D3(BJ) relaxations and vibrations, in the DFT code (16 atoms): 173 s on 8 vCPUs (AMD EPYC).", "single points in four functionals, with PBE0's charges and bond orders, in the DFT code (16 atoms): 134 s on 8 vCPUs (AMD EPYC).", "PBE0-D3(BJ) relaxations and vibrations, in the DFT code, 2 runs (3 to 13 atoms): 36 to 71 s each on 4 vCPUs (AMD EPYC).", "single points in four functionals, with PBE0's charges and bond orders, in the DFT code, 2 runs (3 to 13 atoms): 21 to 38 s each on 4 vCPUs (AMD EPYC).", "CCSD(T) in a triple-zeta basis, and MP2 in a quadruple-zeta one, in the DFT code, 2 runs (13 to 16 atoms): 49 to 289 s each on 16 vCPUs (AMD EPYC, Intel Xeon).", "CCSD(T) in a triple-zeta basis, and MP2 in a quadruple-zeta one, in the DFT code (3 atoms): 15 s on 4 vCPUs (AMD EPYC).", "PBE0-D3(BJ) single points of the two unrelaxed fragments, in the DFT code (3 atoms): 9 s on 4 vCPUs (AMD EPYC)."]}